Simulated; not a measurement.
{"formula": "FeMo3S4", "space_group": "P-1", "property": "a calculation that gave no result", "of": {"calculation": "the vibrations' shifts with pressure"}, "method": {"name": "the vibrations' shifts with pressure, for the crystal as relaxed in r²SCAN", "program": "dft"}, "notes": ["The remaining notes are on the crystal's structure and ground state.", "r²SCAN's large moments can open a gap in a chalcogenide or pnictide of Fe, Co or Ni that is really a metal, as FeSe is, though a real gap may also be over twice as wide.", "r²SCAN can choose the wrong magnetic order, or give one to a crystal that really has none.", "r²SCAN puts the magnetic metals Cr, Fe and Co too low in energy beside many of their compounds, so this crystal's energy above the hull may be too high."], "structure": {"cell": {"a": 6.488, "b": 6.516, "c": 6.528, "alpha": 98.13, "beta": 91.67, "gamma": 95.41}, "sites": [["Fe", "2i", -0.0122, 0.1485, 0.4103], ["Mo", "2i", 0.2257, 0.4107, 0.0476], ["Mo", "2i", 0.4162, 0.5375, 0.728], ["Mo", "2i", 0.4558, 0.7765, 0.0988], ["S", "2i", 0.1394, 0.7224, 0.8886], ["S", "2i", 0.2043, 0.187, 0.7121], ["S", "2i", 0.2659, 0.6398, 0.3818], ["S", "2i", 0.361, 0.1401, 0.2261]], "relaxed_in": "r²SCAN", "starting_structure": "a measured one from the Crystallography Open Database"}, "ground_state": {"method": "r²SCAN", "program": "dft", "energy_above_hull_meV_per_atom": 23, "magnetic_order": "antiferromagnetic"}, "notes_on_the_results": {"notes": ["No shifts with pressure are given, since the structure rearranges, with atoms moving by up to 0.14 Å."]}, "run_times": {"this_calculation": ["r²SCAN relaxation in a fixed cell, 11 runs (32 atoms, 90 k-points, spin-polarised): from 75 s (4 steps) to 2.3 min (3 steps) on 16 vCPUs (AMD EPYC), summing to 21 min."]}}